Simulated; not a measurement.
{"formula": "ScCrO3", "space_group": "Pnma", "property": "core-level binding energy in X-ray photoemission", "of": {"line": "Cr 2p3/2"}, "method": {"name": "HSE06 without the valence electrons' spin–orbit coupling, with a core electron taken out of one atom in a supercell of 80 atoms, and the valence electrons relaxed (ΔSCF)", "program": "dft", "known_error": "In our tests without moments, this calculation in HSE06 put 15 measured lines of elements past Ti too low by 0.4 to 2.8 eV, so only differences between one element's crystals should be set against measurements."}, "notes": ["The spins were started in the crystal's antiferromagnetic order, but without its U. The calculated moment on Cr, if it is real, would split the line into a multiplet. The hole's spin is lined up with it in the cheaper way, and only that one energy is given. Whether the hole leaves its atom in the same spin state isn't checked.", "Counted from the valence band's top, an energy tells as much of that top as of the atom's charge, and a spectrum that is counted from the Fermi level would lie higher.", "The energies are the calculation's own, with no measured line to set their scale. In the supercell, the DFT code's search for a lower state of the electrons was off. Satellites, vibrations and surfaces are left out.", "The remaining notes are on the crystal's structure and ground state.", "In our tests on oxides, the gap in r²SCAN with a U missed measured ones by 0.5 eV on average, and was about as often too wide as too narrow.", "r²SCAN+U can choose the wrong magnetic order, or give one to a crystal that really has none."], "structure": {"cell": {"a": 5.359, "b": 7.403, "c": 5.026}, "sites": [["Sc", "4c", 0.0718, 0.25, 0.4748], ["Cr", "4a", 0, 0, 0], ["O", "4c", 0.4395, 0.25, 0.6388], ["O", "8d", 0.1911, 0.5701, 0.6847]], "relaxed_in": "r²SCAN+U (U = 1 eV on Cr)", "starting_structure": "a calculated one from the Materials Project"}, "values": {"binding_energy_from_the_valence_band_top_eV": 573.32, "counted_from": "the valence band's top"}, "ground_state": {"method": "r²SCAN+U", "program": "dft", "energy_above_hull_meV_per_atom": 23, "magnetic_order": "antiferromagnetic"}, "notes_on_the_results": {"notes": ["The same calculation in plain r²SCAN gives 577.42 eV. Part of that difference is the core's own, and alike in all of the element's crystals.", "The hole leaves the supercell charged. The DFT code adds 0.38 eV for its periodic images, with the electrons' permittivity of 5.8 to 6.1 that it gives in PBEsol+U."]}, "run_times": {"this_property": ["HSE06 single point (20 atoms, 32 k-points, spin-polarised): 42 s on 16 vCPUs (AMD EPYC).", "PBEsol+U DFPT permittivity and Born charges with their ground state (20 atoms, 96 k-points, further k-points of its own for the field's response, spin-polarised): 54 s on 16 vCPUs (AMD EPYC).", "pydefect, image-charge correction: 2 s on 4 vCPUs (AMD EPYC).", "HSE06 ΔSCF core-level binding energy from a ground state and a core-hole run (80 atoms, 8 k-points, spin-polarised): 35 min on 32 vCPUs (AMD EPYC).", "r²SCAN+U single point (20 atoms, 32 k-points, spin-polarised): 16 s on 4 vCPUs (AMD EPYC).", "r²SCAN single point (20 atoms, 32 k-points, spin-polarised): 13 s on 4 vCPUs (AMD EPYC).", "r²SCAN ΔSCF core-level binding energy from a ground state and a core-hole run (80 atoms, 8 k-points, spin-polarised): 2.2 min on 16 vCPUs (AMD EPYC).", "Together these used 20 vCPU-hours."]}}